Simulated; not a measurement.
{"formula": "Y6Ni2Zn", "space_group": "Immm", "property": "relaxed structure and formation energy", "method": {"name": "r²SCAN", "program": "dft", "known_error": "On alloys and other crystals with few anions or none in our tests, it missed measured formation enthalpies by 0.05 eV per atom and volumes by 1.5% on average. Its competing phases and elements may have used any of our builds. Put on one zero, their energies agreed within 0.13 meV per atom in nine of ten, but about one magnetic run in fifty ended in another state."}, "notes": ["A learned potential took the relaxation's first steps, and DFT finished it. No distortion of lower symmetry was looked for, except any that an order of spins or orbitals brings, so the crystal may be unstable against one.", "The hull is built from a list of measured and predicted phases of these elements, in the same method. Most of those were relaxed by a learned potential and then loosely by DFT, which in a few left the potential's cell as it was.", "In our tests the cohesive energies of 22 transition metals missed by 0.4 eV per atom on average, and a compound carries its elements' errors in proportion.", "The states at the Fermi level are averaged over about 0.1 eV.", "A label such as Y1 counts that element's sites, in the structure's order.", "The formation energy is relative to hcp Y (ferromagnetic in r²SCAN, unlike the real metal; the moments lower that metal by about 40 meV per Y atom), ferromagnetic fcc Ni and hcp Zn.", "Our list of phases has no other structure of this formula, so none was compared."], "structure": {"cell": {"a": 9.353, "b": 9.649, "c": 9.862}, "sites": [["Y", "8l", 0, 0.3076, 0.2386], ["Y", "8m", 0.1918, 0, 0.1731], ["Y", "8n", 0.2796, 0.3215, 0], ["Ni", "4g", 0, 0.1533, 0], ["Ni", "4i", 0, 0, 0.3835], ["Zn", "2b", 0, 0.5, 0.5], ["Zn", "2d", 0.5, 0, 0.5]], "relaxed_in": "r²SCAN", "before_relaxation": {"source": "a calculated one from the Alexandria database", "space_group": "Immm", "cell": {"a": 9.346, "b": 9.62, "c": 9.962}, "sites": [["Y", "8l", 0, 0.3076, 0.239], ["Y", "8m", 0.1928, 0, 0.1741], ["Y", "8n", 0.2804, 0.3205, 0], ["Ni", "4g", 0, 0.1539, 0], ["Ni", "4i", 0, 0, 0.3815], ["Zn", "2b", 0, 0.5, 0.5], ["Zn", "2d", 0.5, 0, 0.5]]}}, "values": {"formation_energy_eV_per_atom": -0.263, "energy_above_hull_meV_per_atom": 3, "cohesive_energy_eV_per_atom": 4.21, "band_gap_eV": 0.0, "states_at_fermi_level_per_eV_per_atom": 0.88, "unenhanced_sommerfeld_coefficient_mJ_per_K2_per_mol_of_atoms": 2.07, "density_g_per_cm3": 5.34, "volume_Å3_per_atom": 24.72, "magnetic_order": "none", "dimensions_of_bonding": 3, "is_polar": false, "nearest_neighbours_Å": {"Ni–Ni": 2.3, "Y–Ni": 2.74, "Y–Zn": 3.0}, "neighbours": {"Y1": "2 Ni at 2.78 and 3.29 Å, 2 Zn at 3.00 and 3.18 Å and 8 Y (2 at 3.52, 4 at 3.53 and 2 at 3.54 Å)", "Y2": "3 Ni (1 at 2.74 and 2 at 2.88 Å), 1 Zn at 3.35 Å and 10 Y at 3.41 to 3.67 Å", "Y3": "3 Ni (2 at 2.92 and 1 at 3.08 Å), 2 Zn at 3.13 and 3.72 Å and 9 Y at 3.45 to 3.67 Å", "Ni1": "8 Y (2 at 2.78, 4 at 2.88 and 2 at 3.08 Å), 1 Ni at 2.96 Å and 1 Zn at 3.35 Å", "Ni2": "1 Ni at 2.30 Å and 8 Y (2 at 2.74, 4 at 2.92 and 2 at 3.29 Å)", "Zn1": "12 Y (4 at 3.18, 4 at 3.35 and 4 at 3.72 Å) [icosahedron]", "Zn2": "8 Y (4 at 3.00 and 4 at 3.13 Å) and 2 Ni at 3.35 Å"}, "lowest_mixture_of_other_formulas": [{"formula": "Y3Ni", "space_group": "Pnma", "share_of_atoms": 0.444, "formation_energy_eV_per_atom": -0.206, "structure_is_from": "the Materials Project"}, {"formula": "Y2Zn", "space_group": "Pnma", "share_of_atoms": 0.333, "formation_energy_eV_per_atom": -0.273, "structure_is_from": "OQMD"}, {"formula": "YNi", "space_group": "Pnma", "share_of_atoms": 0.222, "formation_energy_eV_per_atom": -0.374, "structure_is_from": "the Materials Project"}], "energy_above_that_mixture_meV_per_atom": 3}, "notes_on_the_results": {"notes": ["The relaxed crystal is itself among the listed phases, one from Alexandria.", "No lower state came from starting with parallel or opposed spins. The first, coarse run had moments, which died in the relaxation."]}, "run_times": {"relaxation_and_ground_state": ["The learned potential PET-OMat, first guess at the structure, which DFT may not use (18 atoms): 9 s on 4 vCPUs (AMD EPYC).", "r²SCAN single point, 2 runs (18 atoms): 19 s (72 k-points, light settings) and 71 s (3×3×3 k-mesh, spin-polarised) on 4 vCPUs (AMD EPYC).", "r²SCAN single point, 11 runs (18 atoms): from 12 s to 33 s (both of those: 72 k-points, spin-polarised, light settings) on 16 vCPUs (AMD EPYC), summing to 3.2 min.", "r²SCAN relaxation, 2 runs (18 atoms, 96 k-points, spin-polarised, 5 steps): 51 to 57 s each on 16 vCPUs (AMD EPYC).", "r²SCAN single point with band energies (18 atoms, 96 k-points, bands at 107 k-points): 25 s on 16 vCPUs (AMD EPYC).", "Together these used 94 vCPU-minutes."]}}